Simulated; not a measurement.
{"material": "amorphous SiO₂/largely crystalline HfO₂ with an oxide layer of 75% Li and 25% W", "family": "dipole layers between amorphous silica and largely crystalline hafnia", "design": {"dopant": "Li", "codopant": "W", "share": 25}, "added_cations_1e14_per_cm2": {"Li": 5.44, "W": 1.81}, "method": "Learned potentials made this structure. NEP89 quenched the two films, and PET-MAD relaxed them, and then, with every mass set to 25 u, melted the middle of the stack at 5000 K, held it at 3200 K for 4.5 ps, cooled it to 1400 K in 9 ps and then to 100 K, and relaxed it. r²SCAN in our DFT code at 500 eV (PAW, Γ point, dipole correction) then relaxed it for up to 12 steps, towards 0.12 eV/Å. Atoms tagged 0 stayed where the potentials put them, and those tagged 2 moved as one body. The undoped stacks' and crystalline oxides' values were calculated beforehand in our DFT code, with the same PAW files. A threshold shift is the vacuum step of a blank, which is the same stack with a layer of HfO₂, less this stack's.", "check_against_measurements": {"summary": "This method missed its check against measured shifts twice. At first, against the stack with no layer, only three of La, Al, Y, Mg and Sc had the right sign, where four were asked. The blank was brought in after that, and Ti, Ta, Sr and three lanthanides were tried, the last with Y standing in for them in the melt. Differences between layers were then 0.32 V off (root mean square), where 0.25 was allowed and predicting no change gives 0.44. Against the blank, ten of the 11 shifts were too negative, and two of the three measured as positive weren't reproduced. The most negative shift was about twice the largest reported for it, and for the four new elements with negative measured shifts, differences were no better than predicting none. So the check supports a large change's direction, and not its size. Most measured doses are unknown, and two values are inferred from abstracts. The other elements, and the gap, thickness and energy, are unchecked.", "properties": {"threshold shift": {"bar": "missed, with differences between layers 0.32 V off, where 0.25 was allowed and predicting no change gives 0.44, and two of three measured positive shifts not reproduced", "least_change_taken_as_resolved": "0.75 V"}}}, "limits": "There is no silicon channel, gate metal or fixed charge, and the layer was put at the interface by hand. The potentials have no explicit long-range electrostatics. PET-MAD's energies favour large dipoles more than r²SCAN's do, so it probably exaggerates differences between layers. The slab's free faces can set its gap. The melt's height is fixed by an assumed volume for each oxide, which the added thickness mostly repeats.", "zero_of_the_shifts": "The blank only adds HfO₂ to HfO₂, which should shift nothing, yet its vacuum step lies 0.26 ± 0.05 V from that of the stack with no layer, for an unknown cause. So the zero of these shifts is unsure by about that much, and those from the blank were mostly more negative than the measured ones.", "cells": 127, "threshold_shift_V": {"mean": -0.741, "standard_error": 0.079}, "added_thickness_angstrom": {"mean": 1.747, "standard_error": 0.02}, "slab_gap_r2SCAN_plus_HSE06_opening_eV": {"mean": 4.161, "standard_error": 0.05}, "energy_per_cation_from_crystalline_oxide_eV": {"mean": -0.553, "standard_error": 0.03}, "single_cells_shifts_V": [-0.41, 0.1, -2.71, -0.55, -1.09, 0.05, -0.51, -1.0, -2.27, -1.32, -1.27, -1.04, -1.91, -1.1, 0.23, -2.73, -0.13, 0.53, 0.12, -0.75, -0.86, -0.72, -0.93, -1.09, -0.96, -0.89, -2.39, -0.26, 0.07, -0.21, -1.73, -1.46, -0.06, 0.48, -1.77, 0.22, -0.99, 0.1, -0.92, 0.18, 1.42, -0.59, -1.04, -1.43, 0.96, -1.73, 0.87, -0.53, -1.39, -0.4, -1.77, -0.43, 0.42, -1.13, -0.32, -2.48, -1.45, -0.31, -0.5, -1.98, -1.52, -0.43, -2.73, -1.03, -1.38, 0.68, -0.82, -0.69, -0.96, 0.11, -0.08, -0.25, 0.21, -0.6, -0.9, -1.39, 0.58, 0.17, -1.92, -1.22, -0.04, -0.99, -1.75, -1.3, -1.87, 0.16, -0.24, -1.14, -0.48, -0.74, -2.08, -0.36, -0.07, -0.97, -0.35, -1.49, -1.79, 0.13, -1.66, -0.9, -0.64, -0.01, -0.3, 0.25, -1.48, 0.1, -0.7, -1.51, -1.73, 0.07, -2.07, -1.66, -0.45, 0.34, -3.23, -0.66, -0.52, -1.0, 0.79, 1.05, 0.63, 0.08, -0.2, -1.92, -0.43, 0.04, -1.03], "report": "Means over 127 cells, each ± its standard error. Learned potentials melted, quenched and relaxed them, and r²SCAN relaxed their middles further.\nLeft out: 1 because an atom of the melt reached an outer face.\nThreshold shift from the blank: −0.74 ± 0.08 V. Single cells scatter by 0.89 V, with quartiles of −1.39, −0.70 and −0.05 V.\nThat is a dipole of −0.27 ± 0.03 D for each added cation, counted positive where the hafnia's side is positive.\nFrom the stack with no layer, the shift would be −0.47 ± 0.08 V. The check against measurements didn't settle which zero is better.\nFormal ionic charges on the same atoms, with no electronic screening, would give −1.20 ± 0.27 V from the blank.\nIn 4 of the cells, HSE06 at fixed atoms moves the shift by −0.03 ± 0.02 V. That isn't included.\nNo measured shift was compared for Li.\nNo measured shift was compared for W.\nLi: effective coordination number 3.1, with Li–O bonds of 1.96 Å. Of its oxygens, 48% also bind Si and 56% Hf. Its depths have a standard deviation of 2.6 Å.\nW: effective coordination number 4.4, with W–O bonds of 1.83 Å. Of its oxygens, 21% also bind Si and 57% Hf. Its depths have a standard deviation of 1.4 Å.\nAgainst the stack with no layer, Si–O–Si bridges change by −0.9 ± 0.2 a cell, and oxygens on just one Si by +1.9 ± 0.3. Against the blank, whose HfO₂ itself opens about two bridges, they change by +1.2 ± 0.2 and −2.2 ± 0.3.\nThickness added to the stack with no layer: +1.75 ± 0.02 Å. The melt was held 1.72 Å taller, by an assumed 23.7 Å³ for each added cation with its oxygen, so this thickness mostly repeats an input.\nGap of the whole slab: 4.16 ± 0.05 eV, against 5.09 in the blank. It is r²SCAN's mean of 3.07 eV, plus the 1.09 eV that HSE06 adds in 4 of the cells.\nIn r²SCAN the highest filled state lies 94% on O, with 42% in the two unmelted outer layers. In r²SCAN the lowest empty state lies 52% on W, 39% on O, 6% on Hf, with 4% in the two unmelted outer layers. A state's shares are as our DFT code divides it among the atoms, and another division would give other shares.\nEnergy to take in a cation from Li₂O (space group 225, relaxed in r²SCAN in VASP) and WO₃ (space group 14, relaxed in r²SCAN in VASP): −0.55 ± 0.03 eV. It includes what the fast quench leaves in the glass.\nr²SCAN's root mean square force on the melted atoms was 0.21 eV/Å before it relaxed them. The largest force left in a cell has a median of 0.10 eV/Å, and is at most 3.93.", "run_times": ["melt and quench of 2 cells with the learned potential PET-MAD, 64 runs (161 atoms): 2,930 to 5,419 s each on 4 vCPUs (AMD EPYC, Intel Xeon).", "r²SCAN relaxation in our DFT code, 127 runs (161 atoms): 95 to 744 s each on 16 vCPUs (AMD EPYC, Intel Xeon).", "HSE06 single point in our DFT code, 4 runs (161 atoms): 447 to 603 s each on 16 vCPUs (AMD EPYC, Intel Xeon)."]}